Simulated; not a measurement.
{"formula": "NaSnICl2", "space_group": "P2_1/m", "property": "relaxed structure and formation energy", "method": {"name": "r²SCAN+rVV10", "program": "dft", "known_error": "On layered crystals in our tests, it missed measured formation enthalpies by 0.08 eV per atom and volumes by 1.9% on average. Its competing phases and elements may have used any of our builds. Put on one zero, their energies agreed within 0.13 meV per atom in nine of ten, but about one magnetic run in fifty ended in another state."}, "notes": ["A learned potential took the relaxation's first steps, and DFT finished it. No distortion of lower symmetry was looked for, except any that an order of spins or orbitals brings, so the crystal may be unstable against one.", "The values with spin–orbit coupling rest on a further run, with no atom moved. All the others leave it out.", "The hull is built from a list of measured and predicted phases of these elements, in the same method. Most of those were relaxed by a learned potential and then loosely by DFT, which in a few left the potential's cell as it was.", "A label such as Cl1 counts that element's sites, in the structure's order.", "The formation energy is relative to bcc Na, grey Sn, solid I₂ and Cl₂ molecules.", "Our list of phases has no other structure of this formula, so none was compared.", "The gap of a halide in r²SCAN+rVV10 is typically 25 to 35% too narrow, by our tests.", "With spin–orbit coupling a gap in r²SCAN+rVV10 is usually too narrow, so it needn't be nearer the real one than the gap without."], "caution": "Some of these results are doubtful; see the notes after them.", "values": {"formation_energy_eV_per_atom": -1.348, "energy_above_hull_meV_per_atom": 45, "cohesive_energy_eV_per_atom": 3.08, "band_gap_eV": 3.02, "gap_is_direct": false, "least_direct_gap_eV": 3.12, "density_g_per_cm3": 3.62, "volume_Å3_per_atom": 31.13, "magnetic_order": "none", "formation_energy_with_spin_orbit_eV_per_atom": -1.339, "band_gap_with_spin_orbit_eV": 2.9, "least_direct_gap_with_spin_orbit_eV": 2.99, "dimensions_of_bonding": 2, "is_polar": false, "nearest_neighbours_Å": {"Sn–Cl": 2.59, "Na–Cl": 2.72, "Sn–I": 3.06}, "neighbours": {"Na": "6 Cl at 2.72 to 2.81 Å [NaCl₆ octahedron, angles 81 to 101°]", "Sn": "3 Cl (1 at 2.59 and 2 at 3.02 Å) and 3 I (2 at 3.06 and 1 at 3.65 Å)", "I": "3 Sn (2 at 3.06 and 1 at 3.65 Å, the nearest two 86° apart)", "Cl1": "1 Sn at 2.59 Å and 3 Na (1 at 2.72 and 2 at 2.80 Å)", "Cl2": "3 Na (1 at 2.78 and 2 at 2.81 Å) and 2 Sn at 3.02 Å"}, "shortest_distances_of_other_pairs_Å": {"Na–Na": 3.8}, "lowest_mixture_of_other_formulas": [{"formula": "SnICl", "space_group": "Pnma", "share_of_atoms": 0.6, "formation_energy_eV_per_atom": -0.889, "structure_is_from": "the Materials Project"}, {"formula": "NaCl", "space_group": "Fm-3m", "share_of_atoms": 0.4, "formation_energy_eV_per_atom": -2.147, "structure_is_from": "the Materials Project"}], "energy_above_that_mixture_meV_per_atom": 45}, "structure": {"cell": {"a": 11.459, "b": 4.188, "c": 6.61, "beta": 101.08}, "sites": [["Na", "2e", 0.023, 0.25, 0.2447], ["Sn", "2e", 0.3016, 0.25, 0.9522], ["I", "2e", 0.5919, 0.25, 0.2963], ["Cl", "2e", 0.1179, 0.25, 0.6553], ["Cl", "2e", 0.8478, 0.25, -0.1101]], "relaxed_in": "r²SCAN+rVV10", "before_relaxation": {"source": "a calculated one from the Alexandria database", "space_group": "P2_1/m", "cell": {"a": 8.328, "b": 4.623, "c": 9.389, "beta": 91.27}, "sites": [["Na", "2e", 0.0441, 0.25, 0.3256], ["Sn", "2e", 0.3161, 0.25, 0.865], ["I", "2e", 0.4088, 0.25, 0.2094], ["Cl", "2e", 0.1268, 0.25, 0.6176], ["Cl", "2e", 0.8614, 0.25, 0.0734]]}}, "notes_on_the_results": {"notes": ["The crystal's relaxation moved far from the starting structure.", "Through its 6 Cl, Na shares edges with 6 Na and 3 Sn, and corners with 3 Sn. Through its 3 I and 3 Cl, Sn shares edges with 3 Na and 4 Sn, and corners with 3 Na.", "The strongest bonds, judged by their lengths, form layers, and the shortest contact between those is Sn–I at 3.65 Å.", "No moments survive from a start with parallel spins.", "The band gap is indirect, from a point near k = (0.27, 0, 0.13) to a point near k = (0, 0.33, 0). The least direct gap lies at a point near k = (0.33, 0, 0.33). Here k is in the reciprocal axes of the conventional cell."]}, "run_times": {"relaxation_and_ground_state": ["The learned potential PET-MAD, first guess at the structure, which DFT may not use (10 atoms): 11 s on 4 vCPUs (AMD EPYC).", "r²SCAN+rVV10 single point, 2 runs (10 atoms): 8 s (18 k-points) and 18 s (32 k-points, spin-polarised) on 4 vCPUs (Intel Xeon).", "r²SCAN+rVV10 relaxation, 3 runs (10 atoms): from 7 s (36 k-points, 5 steps) to 53 s (32 k-points, 23 steps) on 16 vCPUs (Intel Xeon), summing to 73 s.", "r²SCAN+rVV10 single point with band energies, 2 runs (10 atoms, 36 k-points): 9 s (bands at 41 k-points) and 11 s (bands at 93 k-points) on 16 vCPUs (Intel Xeon).", "r²SCAN+rVV10 single point with band energies (10 atoms, 36 k-points, bands at 11 k-points): 12 s on 4 vCPUs (Intel Xeon).", "r²SCAN+rVV10+SOC single point with band energies, 2 runs (10 atoms, 18 k-points): 10 s (bands at 15 k-points) and 12 s (with a search for the band edges over many further k-points) on 16 vCPUs (Intel Xeon).", "Together these used 34 vCPU-minutes."]}}